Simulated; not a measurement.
{"formula": "MgMnRuGa", "space_group": "F-43m", "property": "altermagnetism and spin splitting", "method": {"name": "r²SCAN", "program": "dft", "known_error": "Its classing of a given order agreed with a second analysis for all 137 antiferromagnets in our tests, so it is as sure as the calculated order and structure."}, "notes": ["In the calculated order, spins are opposed in half of the Mn–Mn pairs at 4.34 Å and in all at 6.14 Å. The real crystal's pattern can be another.", "The remaining notes are on the crystal's structure and ground state.", "r²SCAN can give a metal moments that are too large, or that the real one lacks, and can choose the wrong order."], "caution": "The crystal's structure or ground state is in some doubt; see the notes after the results.", "structure": {"cell": {"a": 6.138}, "sites": [["Mg", "4a", 0, 0, 0], ["Mn", "4c", 0.25, 0.25, 0.25], ["Ru", "4d", 0.75, 0.75, 0.75], ["Ga", "4b", 0.5, 0.5, 0.5]], "relaxed_in": "r²SCAN", "starting_structure": "a calculated one from the Open Quantum Materials Database"}, "values": {"is_altermagnet": false, "largest_spin_moment_within_a_sphere_μB": 3.71}, "ground_state": {"method": "r²SCAN", "program": "dft", "energy_above_hull_meV_per_atom": 40, "magnetic_order": "antiferromagnetic"}, "notes_on_the_results": {"notes": ["It isn't an altermagnet, since a translation takes one spin's atoms to the other's, which makes the two spins' bands the same at every k-point. None of the orders that were searched is one.", "The remaining notes are on the crystal's structure and ground state.", "In its magnetic order, a distortion strains the crystal by up to 0.6%, which is averaged out in the structure that is given."]}}